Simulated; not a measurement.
{"formula": "CdMnIn4Se8", "space_group": "P-4", "property": "altermagnetism and spin splitting", "method": {"name": "r²SCAN+rVV10", "program": "dft", "known_error": "Its classing of a given order agreed with a second analysis for all 137 antiferromagnets in our tests, so it is as sure as the calculated order and structure."}, "notes": ["In the calculated order, spins are opposed in half of the Mn–Mn pairs at 5.84 Å and in all at 8.25 Å. The real crystal's pattern can be another.", "The remaining notes are on the crystal's structure and ground state.", "Without a U, the gap in r²SCAN+rVV10 of a compound with moments on an open d shell can be several times too narrow.", "r²SCAN+rVV10 can choose the wrong magnetic order, or give one to a crystal that really has none."], "structure": {"cell": {"a": 5.836, "c": 11.555}, "sites": [["Cd", "1a", 0, 0, 0], ["Mn", "1d", 0.5, 0.5, 0.5], ["In", "1b", 0, 0, 0.5], ["In", "1c", 0.5, 0.5, 0], ["In", "2g", 0, 0.5, 0.2515], ["Se", "4h", 0.2305, 0.2766, 0.8611], ["Se", "4h", 0.2339, 0.7259, 0.6321]], "relaxed_in": "r²SCAN+rVV10", "starting_structure": "a calculated one, made by putting other elements into a structure from the Materials Project or the Crystallography Open Database and relaxing it with the learned potential PET-OMat"}, "values": {"is_altermagnet": false, "largest_spin_moment_within_a_sphere_μB": 4.29}, "ground_state": {"method": "r²SCAN+rVV10", "program": "dft", "energy_above_hull_meV_per_atom": 2, "magnetic_order": "antiferromagnetic"}, "notes_on_the_results": {"notes": ["It isn't an altermagnet, since a translation takes one spin's atoms to the other's, which makes the two spins' bands the same at every k-point. None of the orders that were searched is one."]}}